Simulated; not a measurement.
{"formula": "CoNi2IrAl4", "space_group": "R-3m", "property": "optical response and colour of a metal", "method": {"name": "r²SCAN", "program": "dft", "known_error": "In our tests on 21 metals, its reflectance near 633 nm missed the measured one by 4 percentage points in the median, but by 19 to 28 in copper, TiN and AuAl₂, and in an earlier test by 38 in VN."}, "notes": ["The spectrum is that of independent particles, without local fields or spin–orbit coupling. The free electrons' damping isn't calculated, but taken as 0.1 eV. The transitions between bands are smeared by 0.1 eV, and their lifetimes, which would smooth peaks and dips, are left out.", "A reflectance is a flat surface's at normal incidence, and the colour is that of its mirror reflection in daylight. They and ε are means over polarisations. The film is free-standing and has that mean ε, and the sunlight is AM1.5G. The sphere is far smaller than the wavelength, and a value for a range is a mean over photon energy.", "These are the figures of the magnetic order that is given, and can change much with that order. The plasma energy and colour can be far off if the moments are false.", "The lowest plasmon is taken as the first energy at which ε₁ rises through zero with an ε₂ under 2, or under 5 if that zero is sharp. The strongest peak of energy loss can lie far higher. Over 8 eV ε₁ often grazes zero, so the plasmon can be many eV wide, and another zero could have counted. Its energy hasn't been tested against measurement.", "The remaining notes are on the crystal's structure and ground state.", "r²SCAN puts the magnetic metals Cr, Fe and Co too low in energy beside many of their compounds, so one that has been made can seem unstable, most of all where that element is among its competing phases.", "r²SCAN can give a metal moments that are too large, or that the real one lacks, and can choose the wrong order."], "structure": {"cell": {"a": 4.112, "c": 20.135}, "sites": [["Co", "3a", 0, 0, 0], ["Ni", "6c", 0, 0, 0.2497], ["Ir", "3b", 0, 0, 0.5], ["Al", "6c", 0, 0, 0.1223], ["Al", "6c", 0, 0, 0.3725]], "relaxed_in": "r²SCAN", "starting_structure": "a calculated one from the Alexandria database"}, "values": {"unscreened_plasma_energy_of_free_electrons_eV": 5.0, "least_unscreened_plasma_energy_over_polarisations_eV": 4.74, "polarisation_of_plasmon_and_onset": "none, as they are those of the mean ε", "lowest_plasmon_eV": 20.32, "interband_onset_eV": null, "reflectance_percent": {"450 nm": 40, "550 nm": 44, "633 nm": 52, "650 nm": 53}, "permittivity_at_633_nm": {"ε1": -2.9, "ε2": 13}, "interband_ε2": {"0.5 eV": 65, "0.75 eV": 33, "1 eV": 29, "1.25 eV": 23, "1.5 eV": 16, "2 eV": 13, "3 eV": 11, "5 eV": 7.7}, "plasmonic_quality_−ε1/ε2_at_633_nm": 0.22, "colour_CIELAB": {"L*": 73, "a*": 4, "b*": 6, "C*": 8}, "sunlight_absorbed_by_an_opaque_piece_percent": 42, "daylight_through_a_10_nm_film_percent": 37, "width_of_hyperbolic_range_eV": 0.0, "absorption_of_a_small_sphere_in_water_um2_per_um3": {"400 to 700 nm": 20, "700 to 1350 nm": 6.7}, "mean_interband_ε2_from_800_to_2500_nm": 30}, "ground_state": {"method": "r²SCAN", "program": "dft", "energy_above_hull_meV_per_atom": 32, "magnetic_order": "ferromagnetic"}, "notes_on_the_results": {"notes": ["The free electrons' plasma energy is 5.00 eV (5.1 across c and 4.7 along c). The mean ε₁ first rises through zero at 2.30 eV, but with an ε₂ of 11 that is too damped to count as a plasmon. The lowest zero that is sharp, or has little loss, is the plasmon at 20.32 eV.", "The mean ε₂ of the transitions between bands is already over 1 at 0.3 eV, the lowest energy that is looked at, so no onset is given. A clear window, in which it stays under 1 just above the plasmon, is looked for only where the plasmon lies under 5 eV.", "The absorption of a small sphere of it in water has no strong, clear peak between 0.5 and 5 eV, but rises to 40 μm² per μm³ by 5 eV. The sphere's plasmon needs ε₁ near −3.5 and a small ε₂.", "From 7.30 eV to 7.52 eV, ε₁ is negative for one polarisation and positive for another. But to count as hyperbolic it has to be larger in size than ε₂ in both, and no such range is 0.05 eV wide. Within that stretch it comes nearest at 7.48 eV, where ε is −0.29 + 7.7i across c and 0.34 + 8.8i along c."]}, "run_times": {"this_property": ["r²SCAN single point with independent-particle optics (8 atoms, 1,600 k-points, 96 bands, k·p interpolation between the k-points, spin-polarised): 58 s on 16 vCPUs (AMD EPYC)."]}}